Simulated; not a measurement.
{"formula": "YCoSi", "space_group": "I4/mmm", "property": "magnetic ordering temperature, exchange couplings and magnons", "method": {"name": "r²SCAN linear response, with a classical Monte Carlo", "program": "The DFT code and UppASD 6.0.2"}, "notes": ["The spins are turned slightly, with all the electrons free to relax, and the energy is mapped on E = −Σ J e·e over pairs of unit vectors, so a positive J favours parallel spins.", "The model leaves out anisotropy, which can hold a collinear order against a small gain.", "The Curie–Weiss temperature is much rougher than an ordering temperature, and can have the wrong sign where couplings compete.", "A coupling's neighbours are the number of such pairs that an atom of its first site has, on average.", "The remaining notes are on the crystal's structure and ground state.", "r²SCAN can give a metal moments that are too large, or that the real one lacks, and can choose the wrong order."], "caution": "Some of these results are doubtful; see the notes after them.", "structure": {"cell": {"a": 4.041, "c": 13.101}, "sites": [["Y", "4e", 0, 0, 0.1509], ["Co", "4c", 0, 0.5, 0], ["Si", "4e", 0, 0, 0.4029]], "relaxed_in": "r²SCAN", "starting_structure": "a calculated one from the Alexandria database"}, "values": {"neel_temperature_K": 231, "mean_field_temperature_K": 339, "curie_weiss_temperature_K": 327, "model_keeps_the_order": false, "magnon_bandwidth_meV": null, "mean_spins_with_what_they_induce_μB": {"Co": 0.62}, "chief_couplings": [{"pair": "Co–Co", "distance_Å": 2.86, "neighbours": 4, "spins": "parallel", "J_meV": 14.9}, {"pair": "Co–Co", "distance_Å": 4.04, "neighbours": 2, "spins": "parallel", "J_meV": -4.8}, {"pair": "Co–Co", "distance_Å": 4.04, "neighbours": 2, "spins": "parallel", "J_meV": 0.3}, {"pair": "Co–Co", "distance_Å": 5.71, "neighbours": 4, "spins": "parallel", "J_meV": 1.7}, {"pair": "Co–Co", "distance_Å": 6.39, "neighbours": 8, "spins": "parallel", "J_meV": 3.6}, {"pair": "Co–Co", "distance_Å": 7.15, "neighbours": 8, "spins": "half opposed", "J_meV": 0.39}, {"pair": "Co–Co", "distance_Å": 8.57, "neighbours": 4, "spins": "parallel", "J_meV": 1.1}, {"pair": "Co–Co", "distance_Å": 12.12, "neighbours": 2, "spins": "parallel", "J_meV": 2.4}, {"pair": "Co–Co", "distance_Å": 12.12, "neighbours": 2, "spins": "parallel", "J_meV": 0.4}]}, "ground_state": {"method": "r²SCAN", "program": "dft", "energy_above_hull_meV_per_atom": null, "magnetic_order": "antiferromagnetic", "kind_of_order_is_decided_in_this_method": false}, "notes_on_the_results": {"notes": ["In this calculation it is a metal. The moment on Y (0.17 μB) counts as induced, and not as a spin. Induced moments are by Hirshfeld's partitioning.", "All of one atom's couplings add up to: Co +87.3 meV. In such a sum each counts as positive where it favours this order. The model fades them out between 12 and 24 Å, and each sum is of the faded ones, though the chief couplings are given whole. In the model, parallel spins lie 1.2 meV per spin above this order, with the structure held.", "Cooled in UppASD, the model ends in a spiral or canted state, 0.32 meV per spin below this order. That gain is 0.7% of the cooled state's energy. In that state the Co–Co pairs at 7.15 Å that are parallel in this order have a mean cosine of −0.87, and the Co–Co pairs at 8.69 Å that are parallel in this order have a mean cosine of −0.87.", "In a classical Monte Carlo (UppASD) the cooled state orders at 231 K, against 339 K in mean field. That state isn't the collinear order that was calculated, but is nearly level with it and has no net moment either, so its temperatures are taken for the crystal's. In one direction its order has next to no stiffness, since its layers or chains are hardly coupled or since couplings cancel, and a lone layer or chain of such spins never quite orders. So the Monte Carlo's figure is only an estimate: the temperature at which the order spreads across the finite sample that was simulated, or across one of its layers. Whether and where the real crystal orders would depend on its anisotropy and on quantum fluctuations, which are left out.", "The response is on a k-mesh of 242 points, with a smearing of 0.1 eV.", "Moments this small change their size as they turn, which the model leaves out, so the temperatures may be wrong by a factor of two or more.", "A metal's distant couplings converge slowly. In our test on 142 metals of up to 16 atoms, by the force theorem, a k-mesh 1.5 times as fine, with the couplings faded out by 36 Å, changed the mean-field temperature by a median 1%. It changed those stiffnesses and magnon speeds that we would give as values by a median 3%, and one in ten by over 14%, and it reversed the order's stability against small turns in 9 of the metals.", "The remaining notes are on the crystal's structure and ground state.", "The energy above the hull isn't given, since it didn't pass our checks.", "The magnetic order is undecided, since the lowest states are too close to rank with confidence."]}, "run_times": {"this_property": ["r²SCAN single point (24 atoms, 49 k-points, spin-polarised, light settings): 35 s on 4 vCPUs (Intel Xeon).", "r²SCAN single point with exchange couplings (24 atoms, 242 k-points, spin-polarised): 37 min on 16 vCPUs (Intel Xeon).", "UppASD, classical Heisenberg Monte Carlo temperature scan with the model's ground state (8 spins and 4,328 couplings per cell, supercells of some thousands of spins): 36 min on 2 vCPUs (AMD EPYC).", "Together these used 11 vCPU-hours."]}}